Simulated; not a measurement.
{"formula": "RaAl4S7", "space_group": "Pmn2_1", "property": "relaxed structure and formation energy", "method": {"name": "r²SCAN", "program": "dft", "known_error": "On compounds other than oxides and halides in our tests, it missed measured formation enthalpies by 0.06 eV per atom and volumes by 1.6% on average."}, "notes": ["A learned potential took the relaxation's first steps, and DFT finished it. No distortion of lower symmetry was looked for, except any that an order of spins or orbitals brings, so the crystal may be unstable against one.", "The values with spin–orbit coupling rest on a further run, with no atom moved. All the others leave it out.", "The hull is built from a list of measured and predicted phases of these elements, in the same method. Most of those were relaxed by a learned potential and then loosely by DFT, which in a few left the potential's cell as it was.", "A label such as Al1 counts that element's sites, in the structure's order.", "The formation energy is relative to bcc Ra, fcc Al and orthorhombic S₈.", "Our list of phases has no other structure of this formula, so none was compared.", "Nearly all the compounds of Ra from which the hull is built are copies of like elements' compounds, so a missing competing phase is likelier than usual.", "Radium has no stable isotope, so this crystal is radioactive.", "The gap in r²SCAN is typically 20 to 30% too narrow, by our tests."], "values": {"formation_energy_eV_per_atom": -1.534, "energy_above_hull_meV_per_atom": 0, "cohesive_energy_eV_per_atom": 4.58, "band_gap_eV": 3.72, "gap_is_direct": false, "least_direct_gap_eV": 3.91, "density_g_per_cm3": 3.3, "volume_Å3_per_atom": 23.39, "magnetic_order": "none", "formation_energy_with_spin_orbit_eV_per_atom": -1.533, "band_gap_with_spin_orbit_eV": 3.72, "least_direct_gap_with_spin_orbit_eV": 3.9, "dimensions_of_bonding": 3, "is_polar": true, "nearest_neighbours_Å": {"Al–S": 2.21, "Ra–S": 3.49}, "neighbours": {"Ra": "12 S at 3.49 to 3.78 Å [RaS₁₂ anticuboctahedron]", "Al1 and Al2": "4 S at 2.21 to 2.31 Å [AlS₄ tetrahedron, angles 104 to 125°]", "S1, S2 and S3": "2 Al at 2.21 to 2.24 Å (107 to 109° apart) and 2 Ra at 3.49 to 3.75 Å", "S4": "3 Al (1 at 2.30 and 2 at 2.31 Å) and 1 Ra at 3.78 Å"}, "shortest_distances_of_other_pairs_Å": {"Al–Al": 3.58}, "lowest_mixture_of_other_formulas": [{"formula": "RaAl2S4", "space_group": "Cccm", "share_of_atoms": 0.583, "formation_energy_eV_per_atom": -1.709, "structure_is_by_analogy": true}, {"formula": "Al2S3", "space_group": "I4_1/amd", "share_of_atoms": 0.417, "formation_energy_eV_per_atom": -1.244, "structure_is_from": "the Materials Project"}], "energy_above_that_mixture_meV_per_atom": -18}, "structure": {"cell": {"a": 14.97, "b": 6.284, "c": 5.969}, "sites": [["Ra", "2a", 0, 0.1708, 0], ["Al", "4b", 0.1197, 0.6725, 0.4051], ["Al", "4b", 0.2481, 0.1855, 0.4227], ["S", "2a", 0, 0.8525, 0.5201], ["S", "4b", 0.1181, 0.3313, 0.5098], ["S", "4b", 0.1202, 0.6934, 0.03], ["S", "4b", 0.2477, 0.8356, 0.5358]], "relaxed_in": "r²SCAN", "before_relaxation": {"source": "a guess, made by putting other elements into another crystal's structure, with its cell estimated from like compounds, by learned potentials and a fit to DFT's volumes", "space_group": "Pmn2_1", "cell": {"a": 15.057, "b": 6.312, "c": 5.97}, "sites": [["Ra", "2a", 0, 0.1597, 0], ["Al", "4b", 0.1202, 0.6691, 0.3912], ["Al", "4b", 0.248, 0.1843, 0.4083], ["S", "2a", 0, 0.847, 0.507], ["S", "4b", 0.1191, 0.3303, 0.5017], ["S", "4b", 0.1217, 0.6869, 0.0153], ["S", "4b", 0.2472, 0.8352, 0.5219]]}}, "notes_on_the_results": {"notes": ["Through its 12 S, Ra shares faces with 2 Ra, edges with 2 Ra and 8 Al, and corners with 10 Al. Through its 4 S, Al1 shares edges with 2 Ra, and corners with 3 Ra and 5 Al (Al–S–Al 107 to 109°). Through its 4 S, Al2 shares edges with 2 Ra, and corners with 2 Ra and 6 Al (Al–S–Al 108 to 110°).", "The relaxed crystal is itself among the listed phases, one built by analogy with a form of BaAl₄S₇.", "No moments survive from a start with parallel spins.", "The band gap is indirect, from the zone-boundary point k = (0.5, 0, 0.5) to Γ. The least direct gap lies at Γ. Here k is in the reciprocal axes of the conventional cell."]}, "run_times": {"relaxation_and_ground_state": ["The learned potential PET-MAD, first guess at the structure, which DFT may not use (24 atoms): 8 s on 4 vCPUs (Intel Xeon).", "r²SCAN single point, 2 runs (24 atoms): 24 s (12 k-points) and 98 s (18 k-points, spin-polarised) on 4 vCPUs (Intel Xeon).", "r²SCAN single point (24 atoms, 80 k-points): 25 s on 16 vCPUs (Intel Xeon).", "r²SCAN relaxation (24 atoms, 18 k-points, 6 steps): 86 s on 16 vCPUs (Intel Xeon).", "r²SCAN single point with band energies, 2 runs (24 atoms, 18 k-points): 29 s (bands at 16 k-points) and 39 s (bands at 48 k-points) on 16 vCPUs (Intel Xeon).", "r²SCAN+SOC single point with band energies (24 atoms, 12 k-points, bands at 13 k-points): 1.9 min on 16 vCPUs (Intel Xeon).", "Together these used 87 vCPU-minutes."]}}